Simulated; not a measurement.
{"material": "amorphous Hf₅₂Y₄₈ oxide", "nominal_atomic_percent": {"Hf": 18.84, "O": 63.77, "Y": 17.39}, "how_its_cells_were_made": "The learned potential PET-MAD-S 1.6 cooled 6 melts of about 101 atoms (starting temperature 4200 to 4500 K) at 92 to 290 K/ps, with its pressure corrected to DFT's, to 45% of their starting temperature, and then to 300 K in a few ps. VASP, in r²SCAN+rVV10 without spin, then relaxed each glass's atoms and volume at 0 K. Springs kept the hot anions from pairing. So fast a quench leaves more disorder than a real glass has, and the composition may really crystallise or unmix.", "cell": "Number 5 of 6. One cell's values scatter about the glass's.", "atoms_in_the_cell": {"Hf": 19, "O": 65, "Y": 18}, "structure": {"method": "A learned potential's quench, last relaxed in r²SCAN+rVV10 by our DFT code.", "cubic_cell_side_angstrom": 10.947, "positions_angstrom": {"Hf": [[2.19, 7.26, 3.76], [7.9, 3.53, 1.56], [1.07, 1.75, 8.34], [4.47, 0.16, 7.64], [8.54, 2.92, 8.25], [1.44, 10.78, 2.98], [10.52, 6.22, 1.76], [6.89, 5.71, 6.55], [10.53, 1.55, 5.66], [0.1, 5.29, 9.59], [5.03, 3.26, 0.5], [9.69, 10.25, 8.73], [7.71, 10.51, 5.95], [3.37, 2.1, 5.25], [7.79, 7.58, 4.02], [4.86, 0.94, 2.75], [7.13, 5.44, 9.9], [10.58, 0.67, 0.7], [8.99, 4.54, 4.38]], "O": [[3.81, 2.78, 9.75], [6.24, 0.24, 4.29], [8.38, 9.45, 4.36], [0.86, 1.89, 1.82], [8.28, 3.95, 6.22], [10.36, 2.78, 7.35], [6.02, 4.27, 1.96], [7.85, 3.04, 3.58], [8.78, 1.05, 4.99], [5.26, 10.86, 9.53], [3.73, 9.0, 7.31], [3.72, 6.93, 5.07], [6.57, 7.43, 10.52], [4.94, 2.62, 4.04], [8.13, 5.37, 0.66], [3.47, 8.42, 10.84], [0.69, 5.83, 3.61], [7.32, 9.92, 1.23], [6.71, 7.7, 5.93], [10.9, 0.33, 7.35], [6.96, 3.07, 10.55], [9.22, 4.39, 9.45], [2.58, 0.27, 8.33], [0.3, 8.89, 8.41], [4.41, 10.17, 1.89], [2.41, 9.22, 3.85], [6.35, 1.62, 1.62], [1.27, 7.38, 1.67], [10.34, 10.71, 2.49], [8.88, 1.66, 1.16], [3.57, 0.04, 5.71], [4.71, 2.05, 6.87], [0.69, 0.14, 4.86], [0.03, 5.74, 7.65], [2.85, 4.84, 7.26], [6.01, 8.1, 3.35], [7.11, 5.57, 4.26], [0.83, 4.8, 0.68], [9.23, 1.22, 9.46], [10.29, 6.94, 10.74], [1.25, 7.73, 5.91], [9.01, 7.43, 2.36], [7.93, 6.64, 8.24], [6.85, 4.18, 8.21], [1.86, 6.53, 9.57], [9.22, 6.44, 5.21], [10.73, 3.31, 4.68], [8.88, 9.38, 7.07], [2.65, 3.95, 4.55], [5.99, 10.01, 6.82], [10.14, 9.8, 10.71], [3.78, 6.74, 2.44], [2.85, 1.21, 3.48], [1.08, 1.07, 10.22], [5.05, 5.07, 10.35], [3.84, 1.62, 1.03], [1.71, 2.23, 6.44], [3.29, 4.12, 1.52], [1.13, 3.58, 9.18], [9.72, 4.42, 2.45], [7.57, 1.31, 7.23], [7.88, 9.66, 9.45], [5.48, 4.44, 5.9], [5.24, 6.38, 7.84], [1.54, 10.25, 1.03]], "Y": [[8.47, 8.32, 0.29], [8.17, 0.27, 2.88], [1.7, 9.88, 6.5], [7.17, 0.6, 10.58], [6.66, 2.51, 5.45], [1.08, 8.46, 10.59], [3.4, 10.74, 10.81], [2.04, 2.88, 0.14], [1.21, 3.75, 2.94], [4.81, 8.91, 5.1], [6.4, 8.31, 8.34], [3.03, 6.94, 7.47], [5.25, 8.31, 1.33], [4.82, 4.98, 3.74], [4.61, 4.05, 8.14], [10.15, 7.51, 6.87], [1.08, 4.42, 6.28], [3.05, 6.09, 0.46]]}}, "density": {"method": "The volume that VASP's r²SCAN+rVV10 gave after the learned potential's quench.", "known_error": "It was 4% from the measured density (root mean square) in 45 oxide glasses and dense films.", "g_per_cm3": 7.63}, "thermal_conductivity": {"method": "Calculated by the harmonic theory of Allen and Feldman, in r²SCAN+rVV10 without spin, by our plane-wave PAW DFT code. That relaxed the cell's atoms again at its volume, to 0.003 eV/Å, and found its force constants by perturbation theory, at 500 eV and Γ. They were interpolated to 4×4×4 wavevectors, with the long-ranged forces of the Born charges. A mode's diffusivity sums its couplings to the others by the heat flux, and we gave that sum's delta function a Gaussian's standard deviation of 1 meV, which is four spacings of the lower half of the modes. The modes have Bose–Einstein statistics, and the structure is frozen at every temperature. Anharmonicity, the long free paths of sound waves, any electrons' heat and a film's interfaces are left out.", "known_error": "It usually reads low, and it failed its check on films. For about 55 bulk oxide glasses at room temperature, it gave a median 0.8 of the measured value, and 0.65 to 1.1 for eight in ten. About a quarter of those were measured as diffusivities, which we multiplied by our own heat capacities. For 19 oxide and nitride films the median was 0.8 too, but that range was 0.5 to 1.6, and it predicted the changes between one laboratory's films no better than assuming none. In–Zn and In–Ga–Zn oxides read 0.45 to 0.75, and no oxide of Hf or Zr could be checked. Other temperatures are nearly unchecked, and the cold values can be much lower still, as Si₃N₄'s was at 100 K.", "at_300_k_w_per_m_k": 0.891, "along_x_y_and_z_at_300_k_w_per_m_k": [0.845, 0.891, 0.937], "by_temperature_w_per_m_k": {"100 K": 0.448, "150 K": 0.622, "200 K": 0.746, "250 K": 0.832, "300 K": 0.891, "400 K": 0.962, "500 K": 1.0, "600 K": 1.02}}, "dielectric_response": {"method": "Perturbation theory in r²SCAN+rVV10 by our DFT code, on a shifted 2×2×2 mesh, with the ions' part from the harmonic modes at Γ. One soft mode can dominate that part in a cell.", "known_error": "These weren't themselves checked against measurements. In 356 oxide cells both constants were a median 2% above those of a method in VASP, whose static constant erred by about 25% against measured oxides. That one was 1.6 to 1.8 times too high for five of nine films with much La or Zr, and only 0.4 to 0.6 of the four highest measured constants, those of Nb₂O₅, SrTa₂O₆, LaLuO₃ and a bismuth borate.", "electronic_dielectric_constant": 4.28, "static_dielectric_constant": 22.1, "mean_born_charges_e": {"Hf": 4.93, "O": -2.51, "Y": 3.86}}, "notes_on_the_results": {"remarks": ["1 of the 6 melts showed Bragg peaks at first, and ended amorphous only when cooled again, faster."]}, "run_times": ["r²SCAN+rVV10 relaxation, perturbation theory with a field and Allen–Feldman sums in our DFT code (102 atoms): 948 s on 16 vCPUs (AMD EPYC)."]}